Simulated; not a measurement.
{"formula": "Rb2Np2O7", "space_group": "Imma", "property": "magnetic ordering temperature, exchange couplings and magnons", "method": {"name": "r²SCAN+U (U = 1 eV on Np) fit to collinear orders' energies, with a classical Monte Carlo", "program": "The DFT code and UppASD 6.0.2", "known_error": "Our tests had too few crystals with such spins to give its error."}, "notes": ["These values belong to the calculated collinear order, which may well not be the real one, and another order would have others.", "The couplings are from the energies of collinear orders, with the relaxed crystal held. 14 runs were made, in cells of up to 44 atoms. The k-meshes have 15 to 27 points.", "The Curie–Weiss temperature is much rougher than an ordering temperature, and can have the wrong sign where couplings compete.", "With the same couplings, quantum spins S would have mean-field and Curie–Weiss temperatures (S + 1)/S times as large as these classical ones.", "With a U the couplings and magnons may still be too strong. Classical spins order too low, which can hide that in the temperature.", "An element's sites are numbered as they come in the structure.", "The remaining notes are on the crystal's structure and ground state.", "The ground state's moments on neptunium are the spins alone, without the orbital moments that spin–orbit coupling brings. The real moments on neptunium, and their order, may be quite different, or they may vanish.", "With spin–orbit coupling a gap in r²SCAN+U is usually too narrow, so it needn't be nearer the real one than the gap without.", "r²SCAN+U can choose the wrong magnetic order, or give one to a crystal that really has none."], "caution": "The crystal's structure or ground state is in some doubt; see the notes after the results.", "values": {"curie_temperature_K": null}, "structure": {"cell": {"a": 8.133, "b": 11.186, "c": 8.388}, "sites": [["Rb", "4a", 0, 0, 0], ["Rb", "4c", 0.25, 0.25, 0.25], ["Np", "4b", 0, 0, 0.5], ["Np", "4d", 0.25, 0.25, 0.75], ["O", "4e", 0, 0.25, 0.8308], ["O", "8h", 0, 0.0801, 0.3103], ["O", "16j", 0.1971, 0.1222, 0.5841]], "relaxed_in": "r²SCAN+U (U = 1 eV on Np)", "starting_structure": "a guess, made by putting other elements into another crystal's structure, and relaxing or resizing it with learned potentials"}, "ground_state": {"method": "r²SCAN+U", "program": "dft", "energy_above_hull_meV_per_atom": 0, "magnetic_order": "ferrimagnetic"}, "notes_on_the_results": {"notes": ["Because of the f moments of Np, none of the figures below is given as a value.", "They are fitted to E = −Σ J e·e over pairs of unit vectors, so a positive J favours parallel spins. There are 7 couplings, out to 7.2 Å, which take in those of longer bonds. Of the couplings, 5 are too small to tell from none, and taken as none. The fit misses the energies by 0.05 meV per spin, where those energies span 10 meV per spin. The spins are Np1 1.0 and Np2 1.0 μB, by the orders' net moments. Spin–orbit coupling is left out, and the functional describes the f moments of Np badly, so what follows may be far from the truth.", "The chief couplings in meV, each with the first atom's number of such neighbours and how their spins lie: Np1–Np2 −2.59 (4 at 4.04 Å, opposed); Np2–Np2 −2.83 (2 at 4.07 Å, parallel).", "All of one atom's couplings add up to: Np1 +10.4, Np2 +4.72 meV. In such a sum each counts as positive where it favours this order. In the model, parallel spins lie 10 meV per spin above this order, with the structure held.", "Cooled in UppASD, the model ends in a spiral or canted state, 0.02 meV per spin below this order. That gain is 0.5% of the cooled state's energy. In that state the Np1–Np2 pairs at 4.04 Å that are opposed in this order have a mean cosine of −0.92, and the Np2–Np2 pairs at 4.07 Å that are parallel in this order have a mean cosine of +0.68. The gain is under twice what the fit misses its own energies by, so it doesn't show which state is really lower.", "In a classical Monte Carlo (UppASD) the cooled state orders at 14 K, against 31 K in mean field. That state isn't the collinear order that was calculated. The Curie–Weiss temperature is −51 K for these classical spins.", "The remaining notes are on the crystal's structure and ground state.", "Learned potentials relaxed some other structures of this formula and put them higher, and DFT didn't calculate them, so one may still be lower."]}, "run_times": {"this_property": ["r²SCAN+U single point, 4 runs (22 atoms, 3×3×3 k-mesh, spin-polarised): 87 s to 2.0 min each on 4 vCPUs (Intel Xeon), summing to 6.7 min.", "r²SCAN+U single point, 10 runs (spin-polarised): from 39 s (22 atoms, 3×3×3 k-mesh) to 83 s (44 atoms, 18 k-points) on 16 vCPUs, summing to 10 min.", "UppASD, classical Heisenberg Monte Carlo temperature scan with the model's ground state (4 spins and 10 couplings per cell, supercells of some thousands of spins): 33 s on 16 vCPUs (AMD EPYC).", "Together these used 3.3 vCPU-hours."]}}